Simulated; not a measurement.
{"formula": "Ca2Ga2GeO7", "space_group": "P2_1", "property": "effective masses", "method": {"name": "r²SCAN without spin–orbit coupling or phonons, as the bare bands' conductivity masses, averaged over each edge's carriers at 300 K", "program": "The DFT code and BoltzTraP2 26.3.1", "known_error": "We have no test on bands as narrow as its holes', whose masses depend strongly on the functional, and whose real carriers often hop as small polarons, while in our tests the electrons' masses of 12 semiconductors were 8% off HSE06's."}, "notes": ["A carrier's mass is the harmonic mean over directions.", "The distance to the next band is the least at one k-point, among the states within 0.1 eV of the edge.", "A density-of-states mass gives the effective density of states at 300 K, and can lie under the conductivity mass where a band isn't parabolic.", "Coordinates of k are in the reciprocal axes of the conventional cell.", "The remaining notes are on the crystal's structure and ground state.", "The gap in r²SCAN is typically 20 to 30% too narrow, by our tests."], "values": {"electron_mass_mₑ": 0.41, "electron_masses_by_direction_mₑ": {"at 5° from c": 0.4, "along b": 0.41, "at 5° from the normal to the bc plane": 0.43}, "electron_density_of_states_mass_mₑ": 0.41, "effective_density_of_conduction_states_at_300_K_per_cm3": 6.5e+18, "conduction_bottom_at": "Γ", "distance_to_the_next_conduction_band_eV": 2.21, "hole_mass_mₑ": 6.8, "hole_masses_by_direction_mₑ": {"at 3° from a": 4.2, "along b": 7.3, "at 3° from the normal to the ab plane": 15}, "hole_density_of_states_mass_mₑ": 5.9, "effective_density_of_valence_states_at_300_K_per_cm3": 3.6e+20, "valence_top_at": "zone-boundary point k = (0.5, 0, 0)", "distance_to_the_next_valence_band_eV": 0.0}, "structure": {"cell": {"a": 5.183, "b": 7.878, "c": 7.905, "beta": 91.38}, "sites": [["Ca", "2a", 0.004, 0, 0.3942], ["Ca", "2a", 0.0259, 0.317, 0.0704], ["Ga", "2a", 0.4695, 0.5233, 0.8966], ["Ga", "2a", 0.497, 0.6673, 0.2558], ["Ge", "2a", 0.4519, 0.812, 0.6072], ["O", "2a", 0.1869, 0.024, 0.1109], ["O", "2a", 0.2168, 0.3074, 0.3912], ["O", "2a", 0.2901, 0.3332, 0.8206], ["O", "2a", 0.2979, 0.5661, 0.0931], ["O", "2a", 0.2815, 0.7479, 0.4204], ["O", "2a", 0.2994, 0.0097, 0.6331], ["O", "2a", 0.3025, 0.6859, 0.7609]], "relaxed_in": "r²SCAN", "starting_structure": "a calculated one from the Materials Project"}, "ground_state": {"method": "r²SCAN", "program": "dft", "energy_above_hull_meV_per_atom": 23, "magnetic_order": "none"}, "run_times": {"this_property": ["r²SCAN single point with band energies, 6 runs (24 atoms, 36 k-points): from 23 s (bands at 53 k-points) to 87 s (bands at 320 k-points) on 16 vCPUs (AMD EPYC), summing to 5.4 min.", "BoltzTraP2, band interpolation and Boltzmann transport (24 atoms, 7 bands, 550 irreducible k-points): 21 s on 4 vCPUs (AMD EPYC).", "Together these used 88 vCPU-minutes."]}}